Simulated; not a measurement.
{"molecule": "MoO2Cl2", "what": "The cross section and rate for the ionisation of dichlorodioxomolybdenum by electrons, with its polarisability, in the gas", "formula": "Cl2MoO2", "about": "Each species is calculated as one molecule in vacuum, in its lowest form found. Molecules are chosen to fill series, and some have never been made.", "series": ["The ions of MO2Cl2, in the gas", "The ions of MoO2X2, in the gas", "The ions of MoOₙCl2, in the gas", "The ions of MoO2Clₙ, in the gas"], "method": {"structure": "The lowest form found of the neutral, a singlet, from starts that the learned potential OrbMol-v2 proposed. It was relaxed in ωB97X-D3(BJ), in PySCF.", "cross_section": "The binary-encounter-Bethe (BEB) model of Kim and Rudd (Phys. Rev. A 50, 3954), a formula with no fitted constant, on the binding and kinetic energies of Hartree–Fock orbitals from PySCF 2.15.1. Those are in def2-TZVP. The level with the largest share (69%) of the orbital that ωB97X-D3(BJ)'s ion lacks is moved to ωB97M-V's vertical ionisation energy, as is any that lies above that, and the others keep Hartree–Fock's energies, which are often too deep. The rates depend strongly on those levels, so they're rougher than the peak. It's the total over all the ions that a collision gives, but leaves out excitation followed by autoionisation. Orbitals of like energies are listed together. Atoms beyond Ne have that basis uncontracted, and SBKJC core potentials, after Huo and Kim (Chem. Phys. Lett. 319, 576). Ionisation from those cores is left out.", "on_G₀W₀'s_levels": "The same sum, on ωB97X-D3(BJ)'s orbitals in that basis, with their binding energies from PySCF's G₀W₀ (density-fitted, by analytic continuation), and with no level moved. Each estimates a band of the photoelectron spectrum, without spin–orbit coupling, though beyond about 20 eV a real band often breaks up into satellites. Levels that DFT puts deeper than 40 eV only keep DFT's energies, and are marked so. A level's make-up is Löwdin's, in the free atoms' orbitals.", "dipole_and_polarisability": "ωB97M-V without its VV10 term, in PySCF, with all electrons in x2c-TZVPPall and diffuse functions. The polarisability is the electronic part alone, from the dipole in small static fields."}, "checks_against_measurements": ["On 1 measured peak cross section of a transition metal's compound, BEB on Hartree–Fock's levels is off by 0.30 Å² (2.0%), but that is too few to judge. BEB on G₀W₀'s levels is off by 9.7%.", "The rates, and the cross sections away from the peak, aren't checked.", "On 23 measured first photoelectron bands of transition metals' compounds (mostly closed shells), G₀W₀ is off by a mean of 0.25 eV (2.6%) and at most 0.7 eV, which passes the limit of 5% that was set beforehand. Their deeper levels aren't checked.", "On 16 measured polarisabilities (of hydrides, halides, three metallocenes and OsO4), ωB97M-V is off by a mean of 0.31 Å³ (3.6%), which passes the limit of 6% that was set beforehand, as do its trends. It had no case like this one, so this counts as unchecked."], "doubts": ["Some of these results are doubtful; see the notes after them."], "vertical_ionisation_energy_eV": {"ωB97M-V": 12.05, "PBE0-D3(BJ)": 11.82, "r²SCAN-D4": 11.64, "B2GP-PLYP-D3(BJ)": 12.54, "CCSD(T)": 12.18}, "Hartree–Fock_orbitals_[binding_eV,kinetic_eV,electrons]": [[13.4, 29.8, 4], [13.7, 33.3, 2], [14.0, 33.8, 2], [14.5, 37.7, 2], [14.5, 57.2, 2, "moved to the ionisation energy"], [15.4, 32.1, 2], [16.4, 49.7, 2], [16.8, 41.1, 2], [16.9, 47.4, 2], [17.8, 62.6, 2], [18.2, 54.4, 2], [30.4, 16.1, 4], [35.2, 83.3, 4], [56.7, 50.2, 6], [87.9, 33.1, 2], [561.8, 794.7, 4]], "BEB_cross_section_Å²": {"15 eV": 0.552, "20 eV": 2.9, "30 eV": 6.68, "50 eV": 10.2, "70 eV": 11.2, "100 eV": 11.3, "200 eV": 9.42, "500 eV": 5.75, "1000 eV": 3.54}, "its_peak": {"eV": 86, "Å²": 11.4}, "BEB_rate_coefficient_for_Maxwellian_electrons_m³_per_s": {"kT = 2 eV": {"value": 8.3e-17, "with_the_methods'_highest_and_lowest_ionisation_energies": [7.7e-17, 8.9e-17]}, "kT = 3 eV": {"value": 1.1e-15, "with_the_methods'_highest_and_lowest_ionisation_energies": [1e-15, 1.1e-15]}, "kT = 5 eV": {"value": 9.7e-15, "with_the_methods'_highest_and_lowest_ionisation_energies": [9.5e-15, 1e-14]}, "kT = 10 eV": {"value": 6.4e-14, "with_the_methods'_highest_and_lowest_ionisation_energies": [6.3e-14, 6.4e-14]}}, "on_G₀W₀'s_levels": {"G₀W₀_levels_[binding_eV,kinetic_eV,electrons,make-up]": [[12.3, 52.7, 2, "65% O 2p, 34% Cl 3p"], [12.4, 31.0, 4, "84% Cl 3p"], [12.8, 41.0, 4, "60% Cl 3p, 38% O 2p"], [13.3, 38.7, 2, "59% Cl 3p, 38% O 2p"], [14.0, 35.4, 2, "68% Cl 3p, 24% O 2p"], [14.7, 44.3, 2, "36% Cl 3p, 32% Mo 4d"], [15.1, 42.5, 2, "35% Mo 4d, 32% Cl 3p"], [15.2, 48.8, 2, "48% O 2p, 40% Mo 4d"], [15.5, 62.0, 2, "56% O 2p, 28% Mo 4d"], [15.8, 53.4, 2, "55% O 2p, 36% Mo 4d"], [25.5, 16.4, 4, "90% Cl 3s"], [29.2, 84.8, 4, "81% O 2s"], [49.9, 50.0, 6, "95% Mo 4p", "DFT's"], [76.8, 33.2, 2, "96% Mo 4s", "DFT's"], [525.0, 793.8, 4, "100% O 1s", "DFT's"]], "BEB_cross_section_Å²": {"15 eV": 1.03, "20 eV": 4.07, "30 eV": 8.3, "50 eV": 12.1, "70 eV": 13.1, "100 eV": 13.1, "200 eV": 10.8, "500 eV": 6.5, "1000 eV": 3.98}, "its_peak": {"eV": 82, "Å²": 13.3}, "BEB_rate_coefficient_for_Maxwellian_electrons_m³_per_s": {"kT = 2 eV": 1.4e-16, "kT = 3 eV": 1.6e-15, "kT = 5 eV": 1.3e-14, "kT = 10 eV": 8.1e-14}, "agreement": "Its first level, at 12.33 eV, is 2% above ωB97M-V's vertical ionisation energy. Its peak is 17% above that on Hartree–Fock's levels, and its rate at kT = 3 eV is 52% above theirs."}, "in_ωB97M-V": {"dipole_moment_D": 1.06, "mean_polarisability_Å³": 10.6}, "atoms_in_ωB97X-D3(BJ)_Å": "Mo 0.000 0.000 0.000; O -0.266 -1.161 -1.150; O -1.478 0.650 0.367; Cl 0.883 -0.943 1.833; Cl 1.341 1.590 -0.838", "notes_on_the_results": {"doubts": ["In the reference determinant of B2GP-PLYP-D3(BJ), MoO2Cl2⁺ at the neutral's structure is a mixture of spins (⟨S²⟩ is 0.96, against 0.75 for a pure doublet), which makes B2GP-PLYP-D3(BJ) less sure."]}, "run_times": ["ωB97X-D3(BJ) relaxations of a neutral species, with its vibrations, and its single points in four functionals and with spin–orbit coupling, and its ions at that structure, its Hartree–Fock orbitals and its dipole in small fields, in PySCF (5 atoms): 1,009 s on 4 vCPUs (AMD EPYC).", "ωB97X-D3(BJ) single points of a neutral and its cation, with the neutral's Hartree–Fock orbitals and G0W0 levels, in PySCF (5 atoms): 159 s on 4 vCPUs (Intel Xeon)."]}